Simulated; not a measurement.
{"formula": "Fe5Ir3", "space_group": "Cmmm", "property": "Bader charges", "method": {"name": "r²SCAN, with Bader's analysis of the density", "program": "our DFT code", "known_error": "In our tests on over 100 crystals, our DFT code's and VASP's mean charges of an element differed by 0.01 e in the median, and by about 0.3 e at most, in perchlorates, where our DFT code's match a calculation with all the electrons."}, "notes": ["Sites are numbered by element in the order of the structure's list, and are given only where an element's atoms differ by 0.05 e or more.", "A Bader charge is not an oxidation state: in a salt it's usually smaller, and in an alloy it also counts how the atoms share the space.", "Our own script averages the atoms' charges, and gives any maximum of the density on a bond between two like atoms of a non-metal or metalloid to those atoms.", "Electrons between the atoms, as in an electride, count as an atom's unless the density has a maximum there.", "The values leave out spin–orbit coupling.", "The remaining notes are on the crystal's structure and ground state.", "r²SCAN puts the magnetic metals Cr, Fe and Co too low in energy beside many of their compounds, so one that has been made can seem unstable, most of all where that element is among its competing phases.", "The magnetic orders were compared without spin–orbit coupling, which is strong on Ir, and can change which is lowest.", "r²SCAN can give a metal moments that are too large, or that the real one lacks, and can choose the wrong order."], "caution": "The crystal's structure or ground state is in some doubt; see the notes after the results.", "structure": {"cell": {"a": 5.947, "b": 8.428, "c": 4.215}, "sites": [["Fe", "2a", 0, 0, 0], ["Fe", "4e", 0.25, 0.25, 0], ["Fe", "4h", 0.2424, 0, 0.5], ["Ir", "2b", 0.5, 0, 0], ["Ir", "4j", 0, 0.251, 0.5]], "relaxed_in": "r²SCAN", "starting_structure": "a calculated one from the Alexandria database"}, "values": {"mean_charges_e": {"Fe": 0.59, "Ir": -0.98}, "charges_of_unlike_sites_e": {"Fe1": 0.3, "Fe2": 0.66, "Fe3": 0.65}, "mean_basin_volumes_Å3": {"Fe": 10.2, "Ir": 18.2}}, "ground_state": {"method": "r²SCAN", "program": "our DFT code", "energy_above_hull_meV_per_atom": 11, "magnetic_order": "ferromagnetic"}, "notes_on_the_results": {"notes": ["The remaining notes are on the crystal's structure and ground state.", "The crystal's relaxation moved far from the starting structure."]}, "run_times": {"this_property": ["Our DFT code, r²SCAN single point with Bader charges (8 atoms, 900 k-points, spin-polarised): 52 s on 16 vCPUs (AMD EPYC)."]}}